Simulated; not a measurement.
{"formula": "NaSr2IO6", "space_group": "P2_1/c", "property": "band gap under pressure", "method": {"name": "r²SCAN, from cells of slightly less and more volume with the shape and atoms relaxed, at 0 K", "program": "dft", "known_error": "In our tests of r²SCAN on nine mostly stiff crystals without moments, the gap's dE/d ln V was on average 1.0 eV from the measured one and its dE/dP 7 meV per GPa, though a soft crystal's error per GPa can be many times that."}, "notes": ["The slopes leave out spin–orbit coupling, which can change them.", "The remaining notes are on the crystal's structure and ground state.", "The gap in r²SCAN is typically 20 to 30% too narrow, by our tests."], "values": {"gap_slope_with_pressure_meV_per_GPa": 63.3, "gap_slope_with_log_volume_eV": -5.02, "least_direct_gap_slope_with_log_volume_eV": -4.76, "hydrostatic_bulk_modulus_GPa": 79.2}, "structure": {"cell": {"a": 5.753, "b": 5.814, "c": 9.958, "beta": 125.25}, "sites": [["Na", "2a", 0, 0, 0], ["Sr", "4e", 0.2567, 0.0376, 0.7492], ["I", "2d", 0.5, 0, 0.5], ["O", "4e", 0.203, 0.0211, 0.2752], ["O", "4e", 0.274, 0.6891, 0.0348], ["O", "4e", 0.3568, 0.2386, 0.0413]], "relaxed_in": "r²SCAN", "starting_structure": "a calculated one from the Materials Project"}, "ground_state": {"method": "r²SCAN", "program": "dft", "energy_above_hull_meV_per_atom": 0, "band_gap_eV": 3.59, "band_gap_with_spin_orbit_eV": 3.6, "magnetic_order": "none"}, "notes_on_the_results": {"notes": ["With 2% less and more volume (steps of 0.02 in ln V), and the shape and atoms relaxed, the pressure changes by +1.66 and −1.51 GPa, which is a bulk modulus of 79.2 GPa. Each 1% of volume changes a by 0.23%, b by 0.48% and c by 0.28%, and the angles too.", "The r²SCAN gap changes by +101 meV when squeezed and by −99 meV when stretched, so dE/d ln V is −5.02 eV and dE/dP is 63.3 meV per GPa.", "The least direct gap changes by +92 meV when squeezed and by −98 meV when stretched, so its dE/d ln V is −4.76 eV and its dE/dP is 60.1 meV per GPa.", "The remaining notes are on the crystal's structure and ground state.", "An estimate puts this formula's other structure higher. It rests on a stored DFT result in the DFT code's r²SCAN+rVV10, shifted by a fit to the scale of the DFT code's r²SCAN. Only the shift depends on a structure that a learned potential relaxed."]}, "run_times": {"this_property": ["r²SCAN relaxation in a fixed cell, 7 runs (20 atoms, 150 k-points): from 14 s (1 step) to 40 s (3 steps) on 16 vCPUs, summing to 2.8 min.", "r²SCAN single point with band energies, 3 runs (20 atoms, 36 k-points, bands at 59 k-points): 12 to 13 s each on 16 vCPUs (AMD EPYC), summing to 38 s.", "Together these used 54 vCPU-minutes."]}}